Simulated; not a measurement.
{"formula": "MnAu5Zn6", "space_group": "Immm", "property": "relaxed structure and formation energy", "method": {"name": "r²SCAN", "program": "our DFT code", "known_error": "On magnetic metals in our tests, it missed measured formation enthalpies by 0.08 eV per atom and volumes by 2% on average. Its competing phases and elements may have used any of our builds. Put on one zero, their energies agreed within 0.13 meV per atom in nine of ten, but about one magnetic run in fifty ended in another state."}, "notes": ["A learned potential took the relaxation's first steps, and DFT finished it. No distortion of lower symmetry was looked for, except any that an order of spins or orbitals brings, so the crystal may be unstable against one.", "The values with spin–orbit coupling rest on a further run, with no atom moved and the spins started along c. All the others leave it out. In our tests on six compounds, our DFT code and VASP differed by 0.01 eV per atom on average in the coupling's effect on the formation energy.", "The hull is built from a list of measured and predicted phases of these elements, in the same method. Most of those were relaxed by a learned potential and then loosely by DFT, which in a few left the potential's cell as it was.", "In our tests the cohesive energies of 22 transition metals missed by 0.4 eV per atom on average, and a compound carries its elements' errors in proportion.", "The states at the Fermi level are averaged over about 0.1 eV.", "A label such as Au1 counts that element's sites, in the structure's order.", "The formation energy is relative to antiferromagnetic δ-Mn (lower in r²SCAN than its usual form), fcc Au and hcp Zn.", "Our list of phases has no other structure of this formula, so none was compared.", "r²SCAN can give a metal moments that are too large, or that the real one lacks, and can choose the wrong order."], "structure": {"cell": {"a": 4.129, "b": 7.279, "c": 12.378}, "sites": [["Mn", "2a", 0, 0, 0], ["Au", "2d", 0.5, 0, 0.5], ["Au", "4i", 0, 0, 0.3221], ["Au", "4j", 0.5, 0, 0.1519], ["Zn", "4h", 0, 0.2365, 0.5], ["Zn", "8l", 0, 0.2581, 0.1666]], "relaxed_in": "r²SCAN", "before_relaxation": {"source": "a calculated one from the Alexandria database", "space_group": "Immm", "cell": {"a": 4.166, "b": 7.404, "c": 12.447}, "sites": [["Mn", "2a", 0, 0, 0], ["Au", "2d", 0.5, 0, 0.5], ["Au", "4i", 0, 0, 0.3226], ["Au", "4j", 0.5, 0, 0.153], ["Zn", "4h", 0, 0.2404, 0.5], ["Zn", "8l", 0, 0.2553, 0.1642]]}}, "values": {"formation_energy_eV_per_atom": -0.206, "energy_above_hull_meV_per_atom": 27, "cohesive_energy_eV_per_atom": 2.64, "band_gap_eV": 0.0, "states_at_fermi_level_per_eV_per_atom": 0.28, "unenhanced_sommerfeld_coefficient_mJ_per_K2_per_mol_of_atoms": 0.66, "density_g_per_cm3": 12.78, "volume_Å3_per_atom": 15.5, "magnetic_order": "ferromagnetic", "kind_of_order_is_decided_in_this_method": true, "net_moment_μB_per_formula_unit": 4.18, "formation_energy_with_spin_orbit_eV_per_atom": -0.217, "band_gap_with_spin_orbit_eV": 0.0, "states_at_fermi_level_with_spin_orbit_per_eV_per_atom": 0.27, "dimensions_of_bonding": 3, "is_polar": false, "nearest_neighbours_Å": {"Au–Zn": 2.69, "Mn–Zn": 2.79}, "neighbours": {"Mn": "8 Zn (4 at 2.79 and 4 at 2.82 Å) and 4 Au at 2.79 Å [cuboctahedron]", "Au1": "8 Zn (4 at 2.69 and 4 at 2.71 Å) and 4 Au at 3.02 Å [cuboctahedron]", "Au2": "8 Zn (2 at 2.69, 4 at 2.72 and 2 at 2.79 Å) and 4 Au (2 at 2.95 and 2 at 3.02 Å) [cuboctahedron]", "Au3": "8 Zn (2 at 2.69, 4 at 2.80 and 2 at 2.85 Å), 2 Mn at 2.79 Å and 2 Au at 2.95 Å [cuboctahedron]", "Zn1": "6 Au (4 at 2.69 and 2 at 2.79 Å), 2 Mn at 2.82 Å and 4 Zn at 2.92 Å [cuboctahedron]", "Zn2": "7 Au at 2.69 to 2.85 Å, 1 Mn at 2.79 Å and 4 Zn at 2.92 Å [cuboctahedron]"}, "lowest_mixture_of_other_formulas": [{"formula": "Au2Zn3", "space_group": "Cmcm", "share_of_atoms": 0.833, "formation_energy_eV_per_atom": -0.211, "structure_is_from": "Alexandria"}, {"formula": "MnAu", "space_group": "P4/mmm", "share_of_atoms": 0.167, "formation_energy_eV_per_atom": -0.345, "structure_is_from": "the Materials Project"}], "energy_above_that_mixture_meV_per_atom": 27}, "run_times": {"relaxation_and_ground_state": ["The learned potential PET-OMat, first guess at the structure, which DFT may not use (12 atoms): 9 s on 4 vCPUs (Intel Xeon).", "Our DFT code, r²SCAN single point (12 atoms, 48 k-points, spin-polarised): 11 s on 4 vCPUs (AMD EPYC).", "Our DFT code, r²SCAN single point, 11 runs (spin-polarised): from 6 s (12 atoms, 240 k-points, light settings) to 50 s (48 atoms, 72 k-points, light settings) on 16 vCPUs (AMD EPYC), summing to 4.7 min.", "Our DFT code, r²SCAN relaxation, 4 runs (spin-polarised): from 22 s (12 atoms, 225 k-points, 6 steps) to 73 s (24 atoms, 240 k-points, 5 steps) on 16 vCPUs (AMD EPYC), summing to 2.9 min.", "Our DFT code, r²SCAN single point with band energies (12 atoms, 480 k-points, bands at 192 k-points, spin-polarised): 43 s on 16 vCPUs (AMD EPYC).", "Our DFT code, r²SCAN single point with density of states (12 atoms, 135 k-points, 1,080-point k-mesh for the density of states, spin-polarised): 26 s on 16 vCPUs (AMD EPYC).", "Our DFT code, r²SCAN+SOC single point with density of states (12 atoms, 135 k-points, 1,080-point k-mesh for the density of states): 64 s on 16 vCPUs (AMD EPYC).", "Together these used 2.6 vCPU-hours."]}}